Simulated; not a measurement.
{"formula": "PdGe0.25Si0.75", "space_group": "Pnma", "property": "random alloy", "of": {"alloy": "PdGe1-xSix", "x": 0.75}, "method": {"name": "r²SCAN on a special quasirandom cell of 64 atoms, at 0 K and without the entropy of mixing", "program": "The DFT code, and icet 4.0 for the arrangement", "known_error": "We have no test on such alloys, and in our tests on eight alloys of two metals, the mixing energy missed the measured or fitted one by 17 meV per atom on average, and by 48 in Cu–Au."}, "notes": ["Neither end member was found to have moments, and the cell was calculated without spin.", "The distances are means over each shared site's 8 nearest atoms.", "The formation energy is relative to fcc Pd (ferromagnetic in r²SCAN, unlike the real metal; the moments lower that metal by about 10 meV per Pd atom), diamond Si and diamond Ge."], "values": {"mixing_energy_meV_per_atom": 3.8, "interaction_parameter_eV_per_shared_site": 0.04, "formation_energy_eV_per_atom": -0.483, "density_g_per_cm3": 8.0, "volume_Å3_per_atom": 15.11, "volume_above_vegards_law_percent": 0.1, "mean_nearest_neighbour_distances_Å": {"Pd–Ge": 2.57, "Pd–Si": 2.52, "Ge–Ge": 2.84, "Ge–Si": 2.83, "Si–Si": 2.8}}, "structure": {"cell": {"a": 5.618, "b": 3.496, "c": 6.155}, "sites": [["Pd", "4c", 0.0031, 0.25, 0.1914], [{"Ge": 0.25, "Si": 0.75}, "4c", 0.1789, 0.25, 0.5746]], "relaxed_in": "r²SCAN", "starting_structure": "one between the relaxed PdGe and PdSi, both begun in the structure of PdGe, which is a measured one from the Crystallography Open Database"}, "ground_state": {"method": "r²SCAN", "program": "dft", "energy_above_hull_meV_per_atom": 29}, "notes_on_the_results": {"notes": ["Among measured and predicted phases the hull is of Pd2Si (P-62m), Ge and Si, and lies 25 meV per atom below the end members in this structure, from which the mixing energy is taken.", "The mixing energy takes the end members on the cell's own k-points, and would be 4.8 meV per atom with them on their usual meshes. In our tests on small cells of metals, the k-points left errors of up to 4 meV per atom in the mixing energy.", "The structure is the supercell's average, in PdGe's symmetry, and the atoms lie up to 0.13 Å from its sites. A learned potential took the relaxation's first steps, and DFT finished it.", "Another structure of this formula, one from OQMD in space group Pm, lies 2 meV per atom above the crystal, which counts as a tie, and has nearly the same volume."]}, "run_times": {"this_property": ["r²SCAN single point, 5 runs (8 atoms): from 9 s (72 k-points, spin-polarised) to 37 s (672 k-points) on 4 vCPUs, summing to 1.9 min.", "r²SCAN relaxation, 2 runs (8 atoms, 5 steps): 9 s (320 k-points) and 11 s (672 k-points) on 16 vCPUs (AMD EPYC).", "r²SCAN single point with band energies (8 atoms, 320 k-points, bands at 292 k-points): 12 s on 16 vCPUs (Intel Xeon).", "The learned potential PET-MAD, first guess at the structure, which DFT may not use (8 atoms): 17 s on 4 vCPUs (AMD EPYC).", "r²SCAN single point, 7 runs (8 atoms): from 8 s (280 k-points, light settings) to 83 s (960 k-points) on 4 vCPUs (Intel Xeon), summing to 3.5 min.", "r²SCAN single point (64 atoms, 120 k-points): 1.8 min on 16 vCPUs (AMD EPYC).", "r²SCAN relaxation, 2 runs: 4 s (8 atoms, 320 k-points, 6 steps) and 3.9 min (64 atoms, 4×4×4 k-mesh, 5 steps) on 16 vCPUs.", "r²SCAN single point with band energies (8 atoms, 400 k-points, bands at 315 k-points): 4 s on 16 vCPUs (AMD EPYC).", "The learned potential PET-MAD, relaxations of the shaken end members, with the choice of their supercell (64 atoms): 35 s on 4 vCPUs (AMD EPYC).", "icet and the learned potential PET-MAD, search for a special quasirandom structure, and its relaxation to start DFT from (64 atoms): 54 s on 4 vCPUs (AMD EPYC).", "Together these used 2.2 vCPU-hours.", "Its runs, timed or not, include those on its pure end members."]}}